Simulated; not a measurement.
{"formula": "La2Zr2O7", "space_group": "C2/m", "property": "point defect", "of": {"defect": "Nb on Zr's site"}, "method": {"name": "HSE06 supercell at one k-point, with the atoms held where r²SCAN left them after a search in PBEsol, and corrected for its size", "program": "VASP 6.6.1, with our DFT code for the band gap and the permittivities, and pydefect 0.10.1 for the correction"}, "notes": ["Charges from +1 to −1 were calculated, in a supercell of 55 atoms whose images lie 9.9 Å apart. There, at one mean-value k-point, away from Γ, VASP relaxed eleven defect structures with PBEsol, and then, with r²SCAN, the best at each charge that the defect held. A relaxation stops, often at its first step in the second functional, once it is predicted to gain under 4 meV more in the first or 8 meV in the second, and that gain is counted. One that runs out of steps may have up to 50 meV left. The size correction (after Kumagai and Oba) uses a static permittivity of 10.1 to 15.3 by axis.", "Where Nb has a partly filled d or f shell, its levels are less sure, since its structures and spins come from semilocal functionals, and a hybrid too can misplace such a shell. Much of the conduction-band bottom lies on La, whose 4f levels r²SCAN misplaces, so the defect's levels are less sure than usual.", "Each charge's spin was chosen at a k-point that splits degenerate levels, and in PBEsol unless another came close there, so a higher one may be the true one. Only the nearest neighbours are listed, so longer bonds may be left out.", "The remaining notes are on the crystal's structure and ground state.", "The gap in r²SCAN is typically 20 to 30% too narrow, by our tests."], "caution": "Some of these results are doubtful; see the notes after them.", "structure": {"cell": {"a": 7.189, "b": 10.04, "c": 5.651, "beta": 100.51}, "sites": [["La", "4g", 0, 0.3072, 0], ["Zr", "4i", 0.2531, 0, 0.4023], ["O", "2c", 0, 0, 0.5], ["O", "4i", 0.4412, 0, 0.7195], ["O", "8j", 0.2327, 0.1642, 0.2057]], "relaxed_in": "r²SCAN", "starting_structure": "a calculated one from the Alexandria database"}, "values": {"host_band_gap_eV": 5.64, "stable_charges": [1, 0, -1], "transition_levels": [{"charges": "+1/0", "above_valence_band_eV": 4.49, "below_conduction_band_eV": 1.14}, {"charges": "0/-1", "above_valence_band_eV": 5.24, "below_conduction_band_eV": 0.4}]}, "ground_state": {"method": "r²SCAN", "program": "our DFT code", "energy_above_hull_meV_per_atom": 156, "magnetic_order": "none"}, "notes_on_the_results": {"notes": ["VASP then ran HSE06 on three of the defect's structures and on the perfect cell, with the atoms held. Those are the states that were stable in r²SCAN or might become so, with any other spin that lay lowest in PBEsol but that neither of the two could hold, and the hybrid hasn't tested any other charge. The valence-band top is the perfect cell's highest level, moved by r²SCAN's step from its k-point to the true top, and the gap of 5.6 eV is HSE06's by our DFT code.", "As the Fermi level rises through the gap, the defect's charge goes from +1 to 0, then −1. (+1/0) lies 4.49 eV above the valence-band top and 1.14 eV below the conduction-band bottom. (0/−1) lies 5.24 eV above the valence-band top and 0.40 eV below the conduction-band bottom.", "Counting from the valence-band top, the study from r²SCAN's energies, in the same gap, has (+1/0) at 4.54 eV; (0/−1) at 5.20 eV.", "At a charge of +1, it has 4 O at 1.88 to 1.92 Å, where Zr had 4 O at 1.98 to 2.04 Å. At a charge of 0, with one unpaired electron and 91% of the atoms' spin on one Nb, it has 4 O at 1.94 to 2.04 Å, where Zr had 4 O at 1.98 to 2.04 Å. At a charge of −1, with two unpaired electrons and 88% of the atoms' spin on one Nb, it has 5 O at 2.02 to 2.43 Å, where Zr had 5 O at 1.98 to 2.42 Å.", "HSE06 often makes so wide a gap too narrow, by a few tenths of an eV or, in the widest, by over 2 eV, so levels may lie further from one edge or both than is given, and one just inside the true gap may be missed.", "The remaining notes are on the crystal's structure and ground state.", "The crystal lies 156 meV per atom above another structure of this formula, a measured one (COD 2002248) in space group Fd-3m."], "on_the_method": {"known_error": "Twenty donors' levels were 0.13 eV from measured ones on average, but the eight deeper than 0.1 eV were 0.3 off and the worst 1.2."}}, "run_times": {"this_property": ["Our DFT code, r²SCAN single point (11 atoms, 48 k-points): 8 s on 4 vCPUs (AMD EPYC).", "Our DFT code, HSE06 single point with band energies (11 atoms, 30 k-points, bands at 3 k-points): 62 s on 16 vCPUs (AMD EPYC).", "Our DFT code, r²SCAN single point with band energies (11 atoms, 80 k-points, bands at 4 k-points): 9 s on 4 vCPUs (AMD EPYC).", "Our DFT code, r²SCAN DFPT Γ-point phonons, permittivity and Born charges with their ground state (11 atoms, 48 k-points, further k-points of its own for the field's response): 24 s on 16 vCPUs (AMD EPYC).", "pydefect, finite-size charge corrections, 13 runs: 2 to 3 s each on 4 vCPUs (AMD EPYC), summing to 31 s.", "Its runs, timed or not, include those on the perfect crystal, and the semilocal search for the defect's structures."]}}